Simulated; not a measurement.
{"formula": "NdScO3", "space_group": "Pnma", "property": "an insulator's quasiparticle gap, as photoemission measures it", "method": {"name": "a repeat of G₀W₀, starting from the crystal as relaxed in r²SCAN", "program": "Our DFT code for the ground state", "settings": {"start": "r²SCAN"}, "as_run": ["VASP couldn't repeat G₀W₀ from r²SCAN. VASP has no PAW file for GW of Nd."], "the_first_calculation_in_general": "One step of many-body perturbation theory corrects a starting functional's band edges for screened exchange and correlation. Excitons, phonons and spin–orbit coupling, which usually lower absorption edges, are left out. Started from r²SCAN it averaged 0.1 eV above 24 simple solids' measured gaps, and started from HSE06 0.3, scattering by 0.2. From r²SCAN, shallow filled d levels left gaps too narrow, by 1.4 eV in CuCl and 0.5 in ZnO, probably partly because our basis is incomplete. Our DFT code calculates the quasiparticle levels. Our own scripts extrapolate them in plane waves and k-points, interpolate the corrections onto the crystal's denser bands, and for heavy atoms may estimate spin–orbit coupling from its effect in r²SCAN.", "caveats": ["Our PAW files hold the 4f electrons of Nd in the core, as those of a trivalent ion, so its 4f moments and levels are left out unless a method treats that shell by name."]}, "structure": {"cell": {"a": 5.8, "b": 8.02, "c": 5.579}, "sites": [["Nd", "4c", 0.0562, 0.25, 0.4844], ["Sc", "4a", 0, 0, 0], ["O", "4c", 0.4602, 0.25, 0.6081], ["O", "8d", 0.2002, 0.5572, 0.6991]], "relaxed_in": "r²SCAN", "starting_structure": "a measured one from the Crystallography Open Database"}, "values": {}, "notes_on_the_results": {"notes": ["VASP couldn't repeat G₀W₀ from r²SCAN. VASP has no PAW file for GW of Nd."]}}